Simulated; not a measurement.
{"formula": "Ca2Ni6P3", "space_group": "P-62m", "property": "electric field gradients and quadrupole couplings", "method": {"name": "r²SCAN", "program": "our DFT code", "known_error": "In our tests on 74 crystals, 83 quadrupole couplings of various elements lay typically 10% from the measured ones, and within 25% four times in five, though small ones can be far off."}, "notes": ["The gradients are for atoms at rest. Vzz is the tensor's principal value of largest size. A coupling is the size of eQVzz/h, for the isotope's tabulated quadrupole moment Q (Stone, IAEA, INDC(NDS)-0833, 2021). A site's number counts its element's sites in the structure's order."], "caution": "Some of these results are doubtful; see the notes after them.", "values": {"sites": {"Ca": {"Vzz_1e21_V_per_m2": 0.77, "asymmetry": 0.0, "Vzz_axis": "along c", "isotope": "43Ca", "quadrupole_coupling_size_MHz": 0.762, "highest_NQR_line_MHz": 0.163}, "Ni1": {"Vzz_1e21_V_per_m2": 3.74, "asymmetry": 0.32, "isotope": "61Ni", "quadrupole_coupling_size_MHz": 14.6, "highest_NQR_line_MHz": 7.45}, "Ni2": {"Vzz_1e21_V_per_m2": -2.51, "asymmetry": 0.96, "isotope": "61Ni", "quadrupole_coupling_size_MHz": 9.82, "highest_NQR_line_MHz": 5.61}, "P": {"Vzz_1e21_V_per_m2": -0.59, "asymmetry": 0.3}}}, "structure": {"cell": {"a": 6.766, "c": 3.88}, "sites": [["Ca", "2c", "1/3", "2/3", 0], ["Ni", "3f", 0.2008, 0, 0], ["Ni", "3g", 0.7051, 0, 0.5], ["P", "3g", 0.3609, 0, 0.5]], "relaxed_in": "r²SCAN", "starting_structure": "a calculated one from the Alexandria database"}, "ground_state": {"method": "r²SCAN", "program": "our DFT code", "energy_above_hull_meV_per_atom": 53, "magnetic_order": "none"}, "notes_on_the_results": {"notes": ["The gradient at Ni1 and Ni2 is less sure than the known error says. In our repeats of gradients over 0.3 × 10²¹ V/m² that passed our other checks, our DFT code's and VASP's sizes differed by over a quarter at 17 of 48 sites of Ni and 12 of 44 of Ir, against 4% of all others.", "At Ni1, Ni2 and P, a coarser mesh of k-points may change the gradient by up to a quarter, or by 0.04 × 10²¹ V/m² where it is small.", "Where the asymmetry is near 1, Vzz's sign and axis say little."]}, "run_times": {"this_property": ["Our DFT code, r²SCAN single point with electric field gradients (11 atoms, 1,600 k-points): 16 s on 16 vCPUs (AMD EPYC).", "Our DFT code, r²SCAN single point with electric field gradients (11 atoms, 832 k-points): 35 s on 4 vCPUs (AMD EPYC).", "Together these used 6.6 vCPU-minutes."]}}